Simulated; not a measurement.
{"formula": "Ca2Au3Ge2", "space_group": "C2/m", "property": "orbital make-up of the electronic states", "method": {"name": "r²SCAN, with Löwdin's projections of the states", "program": "our DFT code", "known_error": "In our tests on 61 crystals, our DFT code and VASP agreed within 0.05 eV on a centre and 1 point on a share nine times in ten, but another choice of orbitals often changes a share by 10 to 60% of itself, and typically moves a centre by 0.1 eV, or by 0.3 for an early metal's d and 0.7 for a metal's p."}, "notes": ["Our DFT code projects the states on free atoms' orbitals, made orthogonal by Löwdin's method, and our own script averages over energy, so counts and shares are approximate.", "A shell's centre is the mean energy of the middle 80% of its filled states, over all its element's atoms, and its marks are the means around their 10% and 90% points. Its count includes its share of the bonds, so a formally empty shell has one too.", "Energies are from the Fermi level, and states are counted down to −12 eV, or −17 for Ge 4s and Ge 4p. A shell may have gaps between its marks, so its centre is a mean and needn't be a level. Weight in a distant band can pull a mark far out, and the centre too.", "Densities of states are of both spins, and are converged to about 5%, except beside narrow peaks and in dips. Those at the Fermi level are averaged over about 0.1 eV, so beside a steep edge they take in its tail.", "The rest of the states lies in shells that aren't named, such as most elements' outer s, or in no orbital, as between the atoms. Most metals' empty p shells aren't projected on, so their neighbours' counts and shares take in part of that weight.", "The empty d shell of Ca is projected on for the shares, and not for the counts.", "The d shell of Ca is wide enough to take in part of the neighbours' states, so its weight at the Fermi level can be too high.", "These states are calculated without spin–orbit coupling, which would split Au 5d."], "structure": {"cell": {"a": 10.629, "b": 4.235, "c": 7.149, "beta": 115.54}, "sites": [["Ca", "4i", 0.3634, 0, 0.2382], ["Au", "2a", 0, 0, 0], ["Au", "4i", 0.1118, 0, 0.4368], ["Ge", "4i", 0.3499, 0, 0.7879]], "relaxed_in": "r²SCAN", "starting_structure": "a calculated one from the Alexandria database"}, "values": {"filled_shells": {"Au 5d": {"electrons_per_atom": 9.7, "centre_eV": -4.91, "lower_mark_eV": -6.2, "upper_mark_eV": -3.4}, "Ge 4s": {"electrons_per_atom": 1.7, "centre_eV": -8.54, "lower_mark_eV": -10.5, "upper_mark_eV": -2.8}, "Ge 4p": {"electrons_per_atom": 3.5, "centre_eV": -2.95, "lower_mark_eV": -6.4, "upper_mark_eV": -0.5}}, "states_at_the_fermi_level_per_eV_per_atom": 0.31, "mean_states_per_eV_per_atom_in_ranges_from_the_fermi_level": {"−1.5 to 0 eV": 0.41, "−0.3 to 0 eV": 0.29, "0 to 0.3 eV": 0.38, "0 to 1.5 eV": 0.34}, "shares_at_the_fermi_level_percent": {"Ge 4p": 37, "Ca 3d": 25, "Au 5d": 12, "Ge 4s": 4, "the rest": 21}, "states_at_the_fermi_level_per_eV_per_atom_of_its_element": {"Ca 3d": 0.27, "Au 5d": 0.088, "Ge 4s": 0.044, "Ge 4p": 0.4}}, "ground_state": {"method": "r²SCAN", "program": "our DFT code", "energy_above_hull_meV_per_atom": 116, "magnetic_order": "none"}, "notes_on_the_results": {"notes": ["Within 1.5 eV of the Fermi level the density of states, per eV and atom and averaged over about 0.1 eV, is highest (0.56) at −1.15 eV. Within 1.5 eV of the Fermi level it is lowest (0.26) at −0.10 eV."]}, "run_times": {"this_property": ["Our DFT code, r²SCAN single point with density of states, 2 runs (7 atoms, 9×9×9 k-mesh, 17×17×17 k-mesh for the density of states): 54 to 58 s each on 16 vCPUs (AMD EPYC).", "Of these, the runs added for the analysis of the shells (methods run: r²SCAN) used 15 vCPU-minutes.", "Of these, the runs added for the analysis of the Fermi level (methods run: r²SCAN) used 14 vCPU-minutes.", "A calculation may also rest on runs that weren't added for it."]}}